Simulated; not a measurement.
{"formula": "Sc2Mo3O12", "space_group": "Pbcn", "property": "Bader charges", "method": {"name": "r²SCAN, with Bader's analysis of the density", "program": "our DFT code", "known_error": "In our tests on over 100 crystals, our DFT code's and VASP's mean charges of an element differed by 0.01 e in the median, and by about 0.3 e at most, in perchlorates, where our DFT code's match a calculation with all the electrons."}, "notes": ["A Bader charge is not an oxidation state: in a salt it's usually smaller, and in an alloy it also counts how the atoms share the space.", "Our own script averages the atoms' charges, and gives any maximum of the density on a bond between two like atoms of a non-metal or metalloid to those atoms.", "The remaining notes are on the crystal's structure and ground state.", "In a wide-gap oxide of Ti, V, Nb, Ta, Mo or W, the gap in r²SCAN is typically 0 to 15% below the measured edge of absorption, by our tests."], "values": {"mean_charges_e": {"Sc": 2.21, "Mo": 2.78, "O": -1.06}, "mean_basin_volumes_Å3": {"Sc": 8.4, "Mo": 11.5, "O": 18.7}}, "structure": {"cell": {"a": 13.301, "b": 9.594, "c": 9.684}, "sites": [["Sc", "8d", 0.1189, 0.2492, 0.0349], ["Mo", "4c", 0, 0.9756, 0.25], ["Mo", "8d", 0.1448, 0.3969, 0.3805], ["O", "8d", 0.0277, 0.3233, 0.4233], ["O", "8d", 0.0589, 0.1296, 0.8752], ["O", "8d", 0.091, 0.0827, 0.171], ["O", "8d", 0.1404, 0.4215, 0.9074], ["O", "8d", 0.1704, 0.3639, 0.205], ["O", "8d", 0.2389, 0.3227, 0.4856]], "relaxed_in": "r²SCAN", "starting_structure": "a calculated one from the Materials Project"}, "ground_state": {"method": "r²SCAN", "program": "our DFT code", "energy_above_hull_meV_per_atom": 0, "magnetic_order": "none"}, "notes_on_the_results": {"notes": ["The basins leave out 11% of the cell, where the density is under 0.001 electrons per bohr³."]}, "run_times": {"this_property": ["Our DFT code, r²SCAN single point with Bader charges (68 atoms, 36 k-points): 44 s on 16 vCPUs (Intel Xeon)."]}}